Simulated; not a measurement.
{"formula": "AgMnO2", "space_group": "Cmcm", "property": "orbital make-up of the electronic states", "method": {"name": "r²SCAN+U (U = 1.7 eV on Mn), with Löwdin's projections of the states", "program": "our DFT code", "known_error": "In our tests on eleven compounds of Cr to Ni, VASP's U, which acts on other orbitals than our DFT code's, gave the d states 1 to 9 points more of the valence edge, in one made the lowest empty state another band's, and moved the d states' centre up by up to 0.4 eV and the anion's p down by up to 0.6 in the five where those were compared, while another choice of orbitals often changes a share by 10 to 60% of itself."}, "notes": ["Our DFT code projects the states on free atoms' orbitals, made orthogonal by Löwdin's method, and our own script averages over energy, so counts and shares are approximate.", "A shell's centre is the mean energy of the middle 80% of its filled states, over all its element's atoms, and its marks are the means around their 10% and 90% points. Its count includes its share of the bonds, so a formally empty shell has one too.", "What a shell has below the lowest energy that is counted, as in the 2s bands of N, O and F, is left out, so its count can be short.", "Energies are from the valence-band top, and states are counted down to −12 eV. A shell may have gaps between its marks, so its centre is a mean and needn't be a level. Weight in a distant band can pull a mark far out, and the centre too.", "The U lowers the filled states of the shell that it acts on and raises the empty ones, so these figures depend on its size.", "The shares of the highest filled and the lowest empty state are means over any states that are degenerate with them. Those within 0.3 eV can differ, since a flatter band nearby can outweigh that state.", "The rest of the states lies in shells that aren't named, such as most elements' outer s, or in no orbital, as between the atoms. Most metals' empty p shells aren't projected on, so their neighbours' counts and shares take in part of that weight.", "The remaining notes are on the crystal's structure and ground state.", "In our tests on oxides, the gap in r²SCAN with a U missed measured ones by 0.5 eV on average, and was about as often too wide as too narrow.", "r²SCAN+U can choose the wrong magnetic order, or give one to a crystal that really has none.", "With a U, an order of the d orbitals can distort a crystal far more than it really does."], "caution": "The crystal's structure or ground state is in some doubt; see the notes after the results.", "values": {"filled_shells": {"Ag 4d": {"electrons_per_atom": 9.7, "centre_eV": -3.57, "lower_mark_eV": -5.2, "upper_mark_eV": -1.9}, "Mn 3d": {"electrons_per_atom": 4.9, "centre_eV": -3.83, "lower_mark_eV": -6.2, "upper_mark_eV": -1.3}, "O 2p": {"electrons_per_atom": 5.1, "centre_eV": -3.97, "lower_mark_eV": -6.3, "upper_mark_eV": -1.4}}, "shares_within_0.3_eV_of_the_valence_band_top_percent": {"O 2p": 49, "Mn 3d": 33, "Ag 4d": 13, "the rest": 6}, "shares_within_0.3_eV_of_the_conduction_band_bottom_percent": {"Mn 3d": 48, "O 2p": 25, "Ag 4d": 5, "the rest": 23}, "shares_of_the_highest_filled_state_percent": {"O 2p": 55, "Mn 3d": 35, "Ag 4d": 6, "the rest": 4}, "shares_of_the_lowest_empty_state_percent": {"Mn 3d": 49, "O 2p": 22, "Ag 4d": 5, "the rest": 24}}, "structure": {"cell": {"a": 2.901, "b": 5.603, "c": 12.427}, "sites": [["Ag", "4c", 0, 0.3718, 0.25], ["Mn", "4a", 0, 0, 0], ["O", "8f", 0, 0.3632, 0.0823]], "relaxed_in": "r²SCAN+U (U = 1.7 eV on Mn)", "starting_structure": "a calculated one from the Materials Project"}, "ground_state": {"method": "r²SCAN+U", "program": "our DFT code", "energy_above_hull_meV_per_atom": 0, "magnetic_order": "antiferromagnetic"}, "notes_on_the_results": {"notes": ["The remaining notes are on the crystal's structure and ground state.", "The crystal's relaxation began in space group P6_3/mmc with 8 atoms in the primitive cell, and didn't keep that symmetry.", "Against the structure on which the magnetic orders were first compared, the lowest one's relaxation strains the crystal by up to 5.6% and shifts atoms by up to 0.20 Å.", "The electrons with a U may settle in several states, and this is the lowest that a search found in this cell."]}, "run_times": {"this_property": ["Our DFT code, r²SCAN+U single point with density of states (32 atoms, 75 k-points, 500-point k-mesh for the density of states, spin-polarised): 2.8 min on 16 vCPUs (AMD EPYC)."]}}